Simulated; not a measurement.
{"formula": "C12H9BrCl3NO", "space_group": "P-1", "property": "relaxed structure and formation energy", "method": {"name": "r²SCAN+rVV10", "program": "dft", "known_error": "On molecular and organic crystals with hydrogen in our tests, none with a Hubbard U, it put 14 formation energies 0.1 eV per atom below their measured enthalpies, and made volumes 5% too small, on average. Its competing phases and elements may have used any of our builds. Put on one zero, their energies agreed within 0.13 meV per atom in nine of ten, but about one magnetic run in fifty ended in another state."}, "notes": ["The hull is built from a list of measured and predicted phases of these elements, in the same method. Most of those were relaxed by a learned potential and then loosely by DFT, which in a few left the potential's cell as it was.", "The formation energy leaves out zero-point energy, which matters with so much hydrogen, and in our tests those of compounds rich in N–H bonds lay 0.06 to 0.19 eV per atom below their measured enthalpies.", "The cohesive energy is relative to free atoms, and not to free molecules.", "An organic compound can lie far above the hull and still keep, since its bonds change only over high barriers.", "The groups are judged by their atoms' distances, and leave out bonds to metals.", "A label such as C1 counts that element's sites, in the structure's order.", "The formation energy is relative to graphite, H₂ molecules, O₂ molecules, N₂ molecules, solid Br₂ and Cl₂ molecules.", "Our list of phases has no other structure of this formula, so none was compared.", "In a crystal of molecules, the gap in r²SCAN+rVV10 was typically 35 to 45% narrower than by G₀W₀ in our tests."], "structure": {"cell": {"a": 6.91, "b": 9.262, "c": 11.02, "alpha": 83.46, "beta": 78.85, "gamma": 76.89}, "sites": [["C", "2i", 0.041, 0.101, 0.2206], ["C", "2i", 0.0558, 0.2155, 0.1274], ["C", "2i", 0.0744, 0.7538, 0.9582], ["C", "2i", 0.104, 0.9838, 0.7739], ["C", "2i", 0.1452, 0.6618, 0.4837], ["C", "2i", 0.1472, 0.5814, 0.5985], ["C", "2i", 0.2171, 0.8397, 0.9509], ["C", "2i", 0.2324, 0.9552, 0.8602], ["C", "2i", 0.2443, 0.5934, 0.3759], ["C", "2i", 0.2457, 0.4335, 0.604], ["C", "2i", 0.3429, 0.4459, 0.3836], ["C", "2i", 0.3457, 0.3621, 0.4974], ["H", "2i", 0.027, 0.1595, 0.4456], ["H", "2i", 0.0648, 0.6637, 0.0294], ["H", "2i", 0.074, 0.6326, 0.6836], ["H", "2i", 0.1158, 0.0729, 0.7018], ["H", "2i", 0.1695, 0.2811, 0.1215], ["H", "2i", 0.1846, 0.97, 0.351], ["H", "2i", 0.2429, 0.6553, 0.2865], ["H", "2i", 0.2937, 0.111, 0.2866], ["H", "2i", 0.3439, 0.0218, 0.8563], ["O", "2i", 0.0502, 0.805, 0.4723], ["N", "2i", 0.1616, 0.0767, 0.3135], ["Br", "2i", 0.4016, 0.7933, 0.0647], ["Cl", "2i", 0.2397, 0.3378, 0.7481], ["Cl", "2i", 0.4641, 0.365, 0.248], ["Cl", "2i", 0.4667, 0.1781, 0.5055]], "relaxed_in": "r²SCAN+rVV10", "before_relaxation": {"source": "a measured one from the Crystallography Open Database", "space_group": "P-1", "cell": {"a": 7.056, "b": 9.373, "c": 11.11, "alpha": 83.36, "beta": 79.17, "gamma": 76.59}, "sites": [["C", "2i", 0.0344, 0.1003, 0.2198], ["C", "2i", 0.0511, 0.2117, 0.1268], ["C", "2i", 0.0776, 0.757, 0.9578], ["C", "2i", 0.1084, 0.9809, 0.7746], ["C", "2i", 0.1471, 0.6578, 0.4853], ["C", "2i", 0.1518, 0.5794, 0.5978], ["C", "2i", 0.2182, 0.8389, 0.9502], ["C", "2i", 0.2341, 0.951, 0.8603], ["C", "2i", 0.2416, 0.5919, 0.3777], ["C", "2i", 0.2491, 0.4328, 0.6034], ["C", "2i", 0.3384, 0.4455, 0.3857], ["C", "2i", 0.3441, 0.3636, 0.4976], ["H", "2i", 0.005, 0.169, 0.461], ["H", "2i", 0.0688, 0.6812, 0.019], ["H", "2i", 0.0902, 0.6244, 0.6695], ["H", "2i", 0.1198, 0.0559, 0.7128], ["H", "2i", 0.1485, 0.2653, 0.1213], ["H", "2i", 0.175, 0.988, 0.345], ["H", "2i", 0.2397, 0.6452, 0.3018], ["H", "2i", 0.26, 0.106, 0.291], ["H", "2i", 0.3287, 0.0065, 0.857], ["O", "2i", 0.0537, 0.8015, 0.4726], ["N", "2i", 0.1537, 0.0755, 0.3132], ["Br", "2i", 0.3992, 0.7928, 0.0637], ["Cl", "2i", 0.2466, 0.3375, 0.7462], ["Cl", "2i", 0.4542, 0.3658, 0.2507], ["Cl", "2i", 0.4636, 0.1803, 0.5058]]}}, "values": {"formation_energy_eV_per_atom": -0.14, "energy_above_hull_meV_per_atom": 266, "cohesive_energy_eV_per_atom": 4.83, "band_gap_eV": 3.57, "gap_is_direct": false, "least_direct_gap_eV": 3.6, "density_g_per_cm3": 1.83, "volume_Å3_per_atom": 12.45, "magnetic_order": "none", "covalent_groups_of_non_metals_per_formula_unit": {"C6H6BrN": 1, "C6H3Cl3O": 1}, "dimensions_of_bonding": 0, "is_polar": false, "nearest_neighbours_Å": {"H–N": 1.01, "H–O": 1.01, "C–H": 1.08, "C–O": 1.34, "C–C": 1.38, "C–Cl": 1.72, "C–Br": 1.9}, "neighbours": {"C1": "2 C at 1.40 Å and 1 N at 1.41 Å", "C2, C3, C4, C6, C8 and C9": "1 H at 1.08 to 1.09 Å and 2 C at 1.38 to 1.40 Å (C–C–C 119 to 120°)", "C5": "1 O at 1.34 Å and 2 C at 1.39 Å", "C7": "2 C at 1.39 Å (121° apart) and 1 Br at 1.90 Å", "C10, C11 and C12": "2 C at 1.38 to 1.40 Å (117 to 122° apart) and 1 Cl at 1.72 to 1.73 Å", "H1": "1 O at 1.01 Å, facing 1 N at 1.73 Å (O–H···N 173°)", "H2, H3, H4, H5, H7 and H9": "1 C at 1.08 to 1.09 Å", "H6": "1 N at 1.02 Å, facing 1 O at 2.16 Å (N–H···O 145°)", "H8": "1 N at 1.01 Å, facing 1 Cl at 2.82 Å (N–H···Cl 143°)", "O": "1 H at 1.01 Å and 1 C at 1.34 Å", "N": "2 H at 1.01 and 1.02 Å (111° apart) and 1 C at 1.41 Å", "Br": "1 C at 1.90 Å", "Cl1, Cl2 and Cl3": "1 C at 1.72 to 1.73 Å"}, "lowest_mixture_of_other_formulas": [{"formula": "C", "share_of_atoms": 0.444}, {"formula": "NH4Br", "space_group": "P-43m", "share_of_atoms": 0.222, "formation_energy_eV_per_atom": -0.6, "structure_is_from": "the Materials Project"}, {"formula": "(H3O)Cl", "space_group": "R3m", "share_of_atoms": 0.185, "formation_energy_eV_per_atom": -0.969, "structure_is_from": "the Materials Project"}, {"formula": "HCl", "space_group": "Cmc2_1", "share_of_atoms": 0.148, "formation_energy_eV_per_atom": -0.632, "structure_is_from": "the Materials Project"}], "energy_above_that_mixture_meV_per_atom": 266}, "measured": ["Measured at 150 K: a = 7.056 Å, b = 9.373 Å, c = 11.110 Å, α = 83.36°, β = 79.17° and γ = 76.59° (Mukherjee et al., IUCrJ, 2014; COD 1542850). The relaxed volume is 4.0% smaller. In the measured cell, the relaxed fractional coordinates put every atom but H within 0.07 Å of its measured place, and every H within 0.25 Å. A measured place of H is often rough, above all where it was found with X-rays, which hardly see H and put it too near the atom that it is bonded to."], "notes_on_the_results": {"notes": ["DFT reaches this structure both by itself and after a learned potential has taken the relaxation's first steps. No distortion of lower symmetry was looked for, except any that an order of spins or orbitals brings, so the crystal may be unstable against one.", "The strongest bonds, judged by their lengths, form separate C₆H₆NBr and C₆H₃OCl₃ groups, and the shortest contact between those is H–N at 1.73 Å. Between atoms other than H it is O–N at 2.73 Å.", "No moments survive from a start with parallel spins.", "The band gap is indirect, from the zone-boundary point k = (0, 0.5, 0.5) to the zone-boundary point k = (0.5, 0, 0). The least direct gap lies at the zone-boundary point k = (0, 0.5, 0.5). Here k is in the reciprocal axes of the conventional cell."]}, "run_times": {"relaxation_and_ground_state": ["The learned potential PET-MAD, first guess at the structure, which DFT may not use (54 atoms): 27 s on 4 vCPUs (Intel Xeon).", "r²SCAN+rVV10 single point, 2 runs (54 atoms, 18 k-points, spin-polarised): 20 s each on 16 vCPUs (Intel Xeon).", "r²SCAN+rVV10 relaxation, 4 runs (54 atoms): from 10 s (12 k-points, 8 steps) to 39 s (72 k-points, 2 steps) on 16 vCPUs, summing to 85 s.", "r²SCAN+rVV10 single point with band energies, 3 runs (54 atoms, 18 k-points): from 17 s (bands at 95 k-points) to 28 s (bands at 45 k-points) on 16 vCPUs, summing to 63 s.", "Together these used 52 vCPU-minutes."]}}